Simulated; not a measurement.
{"formula": "YAgIn3", "space_group": "I4mm", "property": "optical response and colour of a metal", "method": {"name": "r²SCAN", "program": "dft", "known_error": "In our tests on 21 metals, its reflectance near 633 nm missed the measured one by 4 percentage points in the median, but by 19 to 28 in copper, TiN and AuAl₂, and in an earlier test by 38 in VN."}, "notes": ["The spectrum is that of independent particles, without local fields or spin–orbit coupling. The free electrons' damping isn't calculated, but taken as 0.1 eV. The transitions between bands are smeared by 0.1 eV, and their lifetimes, which would smooth peaks and dips, are left out.", "A reflectance is a flat surface's at normal incidence, and the colour is that of its mirror reflection in daylight. They and ε are means over polarisations. The film is free-standing and has that mean ε, and the sunlight is AM1.5G. The sphere is far smaller than the wavelength, and a value for a range is a mean over photon energy.", "r²SCAN puts the filled d bands of Ag too high, so any transitions from them begin too low, in a true metal by some tenths of an eV.", "The lowest plasmon is taken as the first energy at which ε₁ rises through zero with an ε₂ under 2, or under 5 if that zero is sharp. The strongest peak of energy loss can lie far higher. Over 8 eV ε₁ often grazes zero, so the plasmon can be many eV wide, and another zero could have counted. Its energy hasn't been tested against measurement."], "structure": {"cell": {"a": 4.426, "c": 12.4}, "sites": [["Y", "2a", 0, 0, 0], ["Ag", "2a", 0, 0, 0.3952], ["In", "2a", 0, 0, 0.6046], ["In", "4b", 0, 0.5, 0.2612]], "relaxed_in": "r²SCAN", "starting_structure": "a guess, made by putting other elements into a known structure and scaling its cell"}, "values": {"unscreened_plasma_energy_of_free_electrons_eV": 3.91, "least_unscreened_plasma_energy_over_polarisations_eV": 2.65, "polarisation_of_plasmon_and_onset": "across c", "lowest_plasmon_eV": 11.48, "interband_onset_eV": null, "reflectance_percent": {"450 nm": 64, "550 nm": 63, "633 nm": 62, "650 nm": 63}, "permittivity_at_633_nm": {"ε1": -3.6, "ε2": 31}, "interband_ε2": {"0.5 eV": 54, "0.75 eV": 48, "1 eV": 34, "1.25 eV": 27, "1.5 eV": 36, "2 eV": 30, "3 eV": 18, "5 eV": 3.8}, "plasmonic_quality_−ε1/ε2_at_633_nm": 0.12, "colour_CIELAB": {"L*": 83, "a*": -1, "b*": -1, "C*": 1}, "sunlight_absorbed_by_an_opaque_piece_percent": 37, "daylight_through_a_10_nm_film_percent": 14, "width_of_hyperbolic_range_eV": 0.0, "absorption_of_a_small_sphere_in_water_um2_per_um3": {"400 to 700 nm": 10, "700 to 1350 nm": 3.7}, "mean_interband_ε2_from_800_to_2500_nm": 39}, "ground_state": {"method": "r²SCAN", "program": "dft", "energy_above_hull_meV_per_atom": 116, "magnetic_order": "none"}, "notes_on_the_results": {"notes": ["The free electrons' plasma energy is 3.91 eV (4.4 across c and 2.6 along c). The plasmon is given for light polarised across c, where the crystal conducts best. That polarisation's ε₁ first rises through zero at 1.20 eV, but with an ε₂ of 26 that is too damped to count as a plasmon. The lowest zero that is sharp, or has little loss, is the plasmon at 11.48 eV.", "Up to 8 eV, the mean ε₂ of the transitions between bands has local peaks of 61 at 0.6 eV and 40 at 1.7 eV. For light polarised across c, the ε₂ of the transitions between bands is already over 1 at 0.3 eV, the lowest energy that is looked at, so no onset is given. A clear window, in which it stays under 1 just above the plasmon, is looked for only where the plasmon lies under 5 eV.", "At 633 nm, depending on the polarisation, it reflects 63% across c and 60% along c, a contrast of 3 points.", "The absorption of a small sphere of it in water has no strong, clear peak between 0.5 and 5 eV, but rises to 115 μm² per μm³ by 5 eV. The sphere's plasmon needs ε₁ near −3.5 and a small ε₂.", "From 0.3 eV, the lowest energy that is looked at, to 1.20 eV, ε₁ is negative for one polarisation and positive for another, and that is the widest of several such stretches. But to count as hyperbolic it has to be larger in size than ε₂ in both, and no such range is 0.05 eV wide. Within that stretch it comes nearest at 0.32 eV, where ε is −98 + 73i across c and 27 + 79i along c."]}, "run_times": {"this_property": ["r²SCAN single point with independent-particle optics (5 atoms, 512 k-points, 75 bands, k·p interpolation between the k-points): 55 s on 4 vCPUs (AMD EPYC)."]}}